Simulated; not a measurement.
{"formula": "Cs2KYF6", "space_group": "Fm-3m", "property": "Seebeck coefficient against doping and temperature", "of": {"carriers": "electrons"}, "method": {"name": "Boltzmann equation at a constant relaxation time, on r²SCAN's bands with spin–orbit coupling", "program": "The DFT code and BoltzTraP2 26.3.1", "known_error": "In our only tests with gaps over 1 eV in r²SCAN, on three oxides and TiCoSb, whose gaps reach 2.2 eV, it fell short of all 14 measured coefficients, typically by a third."}, "notes": ["BoltzTraP2 interpolated the bands from 36 k-points that symmetry leaves distinct, and misses further points near the edges by about 2 meV.", "Each mass is that of one parabolic band with as many electrons and the same conductivity or Seebeck coefficient.", "While one sign of carrier conducts, the coefficient depends on how the relaxation time changes with energy, and not on its length. The second set of values has scattering in proportion to the density of states, which in doped crystals missed measurements by more, nearly always falling short, and sometimes had the wrong sign.", "The highest power factor is sought among the dopings of 10¹⁷ to 10²¹ per cm³ that give the coefficient the carriers' own sign, and leave the Fermi level within 0.5 eV of the gap.", "Doping only moves the Fermi level in the static crystal's bands, which is crude at 10²¹ per cm³. Phonon drag and polarons are left out, and whether the crystal can be so doped or so heated isn't calculated.", "The remaining notes are on the crystal's structure and ground state.", "The gap of a halide in r²SCAN is typically 25 to 35% too narrow, by our tests."], "caution": "Some of these results are doubtful; see the notes after them.", "values": {"net_doping_per_cm3": [1e+18, 1e+19, 1e+20, 1e+21], "seebeck_coefficient_microvolt_per_K": {"300 K": [-399, -209, -66, null], "600 K": [-489, -294, -121, null], "900 K": [-543, -346, -162, null]}, "seebeck_coefficient_with_scattering_by_density_of_states_microvolt_per_K": {"300 K": [-350, -166, -43, null], "600 K": [-441, -247, -85, null], "900 K": [-493, -297, -119, null]}, "conductivity_over_relaxation_time_1e18_per_ohm_m_s": {"300 K": [0.058, 0.57, 5.5, null], "600 K": [0.056, 0.56, 5.4, null], "900 K": [0.055, 0.55, 5.3, null]}, "fermi_level_above_the_conduction_band_bottom_eV": {"300 K": [-0.05, 0.02, 0.16, null], "600 K": [-0.16, -0.04, 0.14, null], "900 K": [-0.29, -0.11, 0.12, null]}, "conductivity_mass_in_electron_masses": {"300 K": [0.49, 0.49, 0.51, null], "600 K": [0.5, 0.5, 0.52, null], "900 K": [0.51, 0.52, 0.53, null]}, "seebeck_mass_in_electron_masses": {"300 K": [0.48, 0.48, 0.49, null], "600 K": [0.48, 0.48, 0.49, null], "900 K": [0.49, 0.49, 0.49, null]}, "highest_power_factor_over_relaxation_time_1e10_W_per_m_K2_s": {"300 K": 2.9, "600 K": 8.0, "900 K": 14}, "doping_at_that_power_factor_per_cm3": {"300 K": 3e+19, "600 K": 8e+19, "900 K": 1e+20}, "seebeck_coefficient_at_that_power_factor_microvolt_per_K": {"300 K": -129, "600 K": -136, "900 K": -139}, "gap_of_these_bands_eV": 7.55}, "structure": {"cell": {"a": 9.436}, "sites": [["Cs", "8c", 0.25, 0.25, 0.25], ["K", "4a", 0, 0, 0], ["Y", "4b", 0.5, 0.5, 0.5], ["F", "24e", 0.2704, 0, 0]], "relaxed_in": "r²SCAN", "starting_structure": "a measured one from the Crystallography Open Database"}, "ground_state": {"method": "r²SCAN", "program": "dft", "energy_above_hull_meV_per_atom": 0, "magnetic_order": "none"}, "notes_on_the_results": {"notes": ["The bands have a gap of 7.55 eV, against a gap of 7.56 eV without spin–orbit coupling.", "Within 0.3 eV of their bottom, the conduction bands have minima at Γ (one valley).", "A null Seebeck coefficient at one doping is where the Fermi level would lie over 0.5 eV beyond the gap, which wasn't calculated."]}, "run_times": {"this_property": ["r²SCAN+SOC single point with band energies, 2 runs (10 atoms, 4×4×4 k-mesh): 6 s (bands at 16 k-points) and 20 s (bands at 38 k-points) on 16 vCPUs (AMD EPYC).", "r²SCAN+SOC single point with band energies (10 atoms, 4×4×4 k-mesh, bands at 10 k-points): 11 s on 4 vCPUs (AMD EPYC).", "BoltzTraP2, band interpolation and Boltzmann transport (10 atoms, 20 bands, 36 irreducible k-points): 9 s on 4 vCPUs (AMD EPYC).", "BoltzTraP2, band interpolation and search for valleys (10 atoms, 20 bands, 36 irreducible k-points): 4 s on 4 vCPUs (AMD EPYC).", "Together these used 8.5 vCPU-minutes."]}}